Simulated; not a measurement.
{"formula": "Tl2ZrSeS2", "space_group": "P2_1/m", "property": "spin–orbit splittings at the band edges", "method": {"name": "r²SCAN with spin–orbit coupling", "program": "dft", "known_error": "In our tests on 11 semiconductors with no atom heavier than tellurium, r²SCAN's split-off energies were typically 5% under the measured ones (in Carrier and Wei, arXiv:cond-mat/0403409), while its gaps are usually too narrow, and its spin splittings have had only one test against measurement (Sakano et al., arXiv:1205.3005)."}, "notes": ["The bands, and so the gap, were made self-consistent with spin–orbit coupling, with no atom moved.", "The crystal has an inversion, which with time reversal keeps every level twofold, so no band's spins are split.", "Coordinates of k are in the reciprocal axes of the conventional cell.", "The remaining notes are on the crystal's structure and ground state.", "Without spin–orbit coupling, a narrow gap in r²SCAN+rVV10 of a compound of Sb, Te, Hg or Tl can be too wide as well as too narrow."], "values": {"r²SCAN_gap_without_the_coupling_eV": 0.84, "r²SCAN_gap_with_the_coupling_eV": 0.82, "valence_top_at": "zone-boundary point k = (0.5, 0, −0.5)", "conduction_bottom_at": "near k = (0.29, 0, 0.38)", "valence_spin_splitting_meV": 0, "valence_spin_splitting_coefficient_α_eV_Å": 0, "conduction_spin_splitting_meV": 0, "conduction_spin_splitting_coefficient_α_eV_Å": 0}, "structure": {"cell": {"a": 7.915, "b": 3.795, "c": 10.519, "beta": 97.72}, "sites": [["Tl", "2e", 0.0673, 0.25, 0.1526], ["Tl", "2e", 0.74, 0.25, 0.5029], ["Zr", "2e", 0.4185, 0.25, 0.8396], ["Se", "2e", 0.1259, 0.25, 0.6882], ["S", "2e", 0.4509, 0.25, 0.2786], ["S", "2e", 0.6876, 0.25, 0.0179]], "relaxed_in": "r²SCAN+rVV10", "starting_structure": "a calculated one, made by putting other elements into a structure from the Materials Project or the Crystallography Open Database and relaxing it with the learned potential PET-OMat"}, "ground_state": {"method": "r²SCAN+rVV10", "program": "dft", "energy_above_hull_meV_per_atom": 0, "magnetic_order": "none"}, "notes_on_the_results": {"notes": ["Without the coupling, neither edge is a threefold level that lies clear of the other bands, so no split-off energy is given."]}, "run_times": {"this_property": ["r²SCAN single point, 2 runs (12 atoms): 6 s (30 k-points) and 17 s (120 k-points) on 4 vCPUs (Intel Xeon).", "r²SCAN single point with band energies, 2 runs (12 atoms, 72 k-points): 6 s (bands at 47 k-points) and 8 s (bands at 140 k-points) on 16 vCPUs (AMD EPYC).", "r²SCAN single point with band energies (12 atoms, 72 k-points, bands at 10 k-points): 26 s on 4 vCPUs (Intel Xeon).", "r²SCAN+SOC single point with band energies (12 atoms, 48 k-points, with a search for the band edges over many further k-points): 21 s on 16 vCPUs (Intel Xeon).", "Together these used 13 vCPU-minutes."]}}